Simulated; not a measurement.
{"formula": "La4SiTe2Se", "space_group": "P2/m", "property": "Bader charges", "method": {"name": "r²SCAN+rVV10, with Bader's analysis of the density", "program": "our DFT code", "known_error": "In our tests on over 100 crystals, our DFT code's and VASP's mean charges of an element differed by 0.01 e in the median, and by about 0.3 e at most, in perchlorates, where our DFT code's match a calculation with all the electrons."}, "notes": ["A Bader charge is not an oxidation state: in a salt it's usually smaller, and in an alloy it also counts how the atoms share the space.", "Our own script averages the atoms' charges, and gives any maximum of the density on a bond between two like atoms of a non-metal or metalloid to those atoms.", "Electrons between the atoms, as in an electride, count as an atom's unless the density has a maximum there.", "The values leave out spin–orbit coupling."], "values": {"mean_charges_e": {"La": 1.54, "Si": -1.97, "Te": -1.36, "Se": -1.48}, "mean_basin_volumes_Å3": {"La": 24.2, "Si": 36.6, "Te": 42.5, "Se": 34.1}}, "structure": {"cell": {"a": 7.666, "b": 4.434, "c": 7.861, "beta": 109.05}, "sites": [["La", "2m", 0.2504, 0, 0.7746], ["La", "2n", 0.2358, 0.5, 0.2243], ["Si", "1a", 0, 0, 0], ["Te", "1f", 0, 0.5, 0.5], ["Te", "1g", 0.5, 0, 0.5], ["Se", "1e", 0.5, 0.5, 0]], "relaxed_in": "r²SCAN+rVV10", "starting_structure": "a calculated one from the Alexandria database"}, "ground_state": {"method": "r²SCAN+rVV10", "program": "our DFT code", "energy_above_hull_meV_per_atom": 1, "magnetic_order": "none"}, "run_times": {"this_property": ["Our DFT code, r²SCAN+rVV10 single point with Bader charges (8 atoms, 378 k-points): 19 s on 16 vCPUs (AMD EPYC)."]}}